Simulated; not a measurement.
{"material": "amorphous Si₉₁Ca₉ oxynitride with 55% N", "family": "silicate glasses and oxynitrides", "design": {"base": "Si", "second": "Ca", "second_percent": 9, "third": null, "third_percent": 0, "fourth": null, "fourth_percent": 0, "nitrogen": 55}, "nominal_atomic_percent": {"Ca": 3.6, "N": 32.98, "O": 26.99, "Si": 36.43}, "method": "One cell of this glass, which learned potentials quenched from the melt and DFT then relaxed. One cell's values scatter about the glass's. Springs kept the hot anions from pairing. So fast a quench leaves more disorder than a real glass has, and the composition may really crystallise or unmix. VASP then calculated the cells in r²SCAN+rVV10 at one k-point, without spin. A cell counts as relaxed if no force is over 0.15 eV/Å. A learned potential proposes how the ions follow a strain or a field, and directions in which it slides are pinned. That can leave one cell's modulus a fifth too high. The moduli are Voigt's averages, an upper bound. Neighbours are counted within 1.32 times the cation's usual distance to its three nearest anions, and their means are over the cations. The mean bond length averages each kind of bond's median. The formation energy is from the elements' crystals and molecules, whose runs had their own cutoff and k-meshes, with no correction. The electrons' responses are plain r²SCAN's. The spectrum is of independent electrons on a finer mesh, with the empty bands raised by HSE06's shift. Tauc's line is fitted where α is 30,000 to 200,000 per cm, and no gap is given where it ends well below the cells' lowest transitions. The index is at 633 nm, from ε∞ in a finite field, with that spectrum's dispersion.", "check_against_measurements": {"summary": "Against measurements on dense films and bulk glasses of oxides and oxynitrides, this method's mean error, and its root-mean-square error in a change, were: density 1% low and 5% (45 cases); Young's modulus 18% low and 21% (29 cases); index 1% high and 3% (34 cases); dielectric constant κ 3% low and 37% (76 cases); Tauc gap 13% low and 23% (31 cases, and 1 with no value). Over amorphous materials of all sorts, they were 1% high and 2% for 50 bond lengths, and 1% high and 13% for 53 coordination numbers. No formation energy or thermal conductivity was compared.", "properties": {"density": {"bar": "met", "least_change_taken_as_resolved": "12%"}, "Young's modulus": {"bar": "missed, with an error in a change of 21% (23% among films), against a bar of 11% and 64% for predicting no change", "least_change_taken_as_resolved": "26%"}, "refractive index": {"bar": "missed, with an error in a change of 4.1% among films, against a bar of 3.5% and 19% for predicting no change", "least_change_taken_as_resolved": "7%"}, "dielectric constant κ": {"bar": "missed, with an error in a change of 37% (45% among films), against a bar of 15% and 90% for predicting no change", "least_change_taken_as_resolved": "57%"}, "Tauc gap": {"bar": "missed, with an error in a change of 23%, against a bar of 9% and 39% for predicting no change", "least_change_taken_as_resolved": "26%"}, "mean bond length": {"bar": "missed, with an error in a change of 2.7% among films, against a bar of 2% and 22% for predicting no change", "least_change_taken_as_resolved": "4%"}, "mean coordination number": {"bar": "missed, with an error in a change of 13% (15% among films), against a bar of 10% and 69% for predicting no change", "least_change_taken_as_resolved": "17%"}}}, "atoms_in_the_cell": {"Ca": 4, "N": 34, "O": 27, "Si": 37}, "density_g_per_cm3": 2.784, "youngs_modulus_gpa": 153.97, "mean_coordination": 4.22, "mean_bond_length_angstrom": 1.817, "formation_energy_ev_per_atom": -1.862, "bulk_modulus_gpa": 102.013, "shear_modulus_gpa": 61.665, "failures": [], "structure_from_the_learned_potential": {"cubic_cell_side_angstrom": 10.817, "positions_angstrom": {"Ca": [[6.166, 6.465, 9.56], [9.148, 9.266, 3.982], [1.659, 2.717, 0.348], [5.964, 4.771, 2.275]], "N": [[7.641, 2.483, 6.343], [9.918, 5.466, 7.452], [3.184, 3.257, 8.091], [10.123, 1.03, 7.198], [10.731, 3.743, 3.153], [4.198, 2.911, 0.299], [6.008, 8.667, 8.277], [2.459, 7.674, 4.362], [0.406, 3.473, 5.982], [1.667, 9.513, 6.426], [9.463, 3.595, 0.551], [6.623, 4.343, 0.055], [1.319, 2.051, 4.108], [2.9, 5.587, 2.184], [0.566, 2.994, 8.56], [6.778, 0.038, 10.611], [2.932, 10.587, 4.242], [6.842, 7.099, 3.075], [2.063, 1.321, 6.457], [8.355, 5.018, 2.596], [5.496, 0.992, 2.059], [7.72, 10.193, 6.277], [9.825, 1.161, 4.742], [7.576, 9.685, 2.295], [8.216, 9.387, 9.213], [8.796, 7.612, 7.399], [0.09, 5.825, 1.282], [4.505, 5.024, 8.997], [4.491, 10.244, 6.536], [1.632, 0.955, 9.169], [9.614, 1.035, 10.117], [5.824, 2.857, 8.63], [6.21, 8.106, 0.304], [9.26, 6.968, 4.672]], "O": [[6.031, 8.472, 5.277], [3.494, 7.633, 6.959], [7.31, 5.106, 5.039], [2.128, 4.827, 10.464], [8.041, 1.472, 1.56], [2.207, 4.951, 4.651], [2.402, 9.294, 2.074], [8.599, 7.378, 1.143], [10.807, 8.517, 1.4], [3.809, 0.263, 10.703], [1.447, 9.782, 10.56], [10.58, 1.446, 1.831], [8.411, 3.345, 8.95], [5.345, 3.943, 6.225], [2.789, 1.39, 1.923], [2.059, 7.332, 0.277], [0.644, 7.114, 6.239], [8.375, 5.766, 9.661], [6.395, 2.953, 3.925], [10.313, 7.284, 9.837], [4.026, 2.172, 4.039], [4.631, 6.198, 4.181], [3.443, 9.42, 8.887], [7.688, 0.968, 8.294], [6.075, 0.433, 4.575], [1.666, 5.323, 7.939], [4.616, 8.677, 3.163]], "Si": [[5.494, 1.601, 3.647], [8.204, 4.242, 10.308], [6.005, 10.084, 5.686], [10.557, 2.011, 3.378], [2.027, 7.961, 6.061], [4.208, 1.396, 0.98], [5.504, 7.598, 3.986], [2.624, 10.494, 9.753], [0.414, 1.666, 5.89], [8.672, 0.988, 6.214], [8.186, 0.191, 9.629], [3.06, 9.043, 3.512], [7.233, 8.135, 1.672], [1.519, 8.714, 0.902], [6.751, 3.639, 5.391], [4.748, 3.764, 7.711], [2.046, 2.093, 7.954], [7.351, 2.522, 8.053], [2.789, 4.747, 8.949], [1.071, 3.837, 4.452], [10.698, 1.41, 8.795], [6.571, 9.227, 9.946], [9.417, 6.578, 8.669], [2.737, 1.289, 3.559], [4.332, 8.898, 7.635], [9.377, 1.899, 0.778], [8.101, 6.053, 3.87], [7.772, 8.962, 7.621], [9.825, 4.64, 1.98], [9.859, 6.778, 6.223], [0.374, 4.352, 7.472], [2.79, 10.617, 5.997], [5.3, 3.643, 10.119], [10.103, 7.231, 0.661], [2.994, 6.112, 3.754], [1.842, 5.865, 0.96], [6.961, 0.207, 1.498]]}}, "structure_relaxed_by_dft": {"cubic_cell_side_angstrom": 10.793, "positions_angstrom": {"Ca": [[6.171, 6.439, 9.529], [9.452, 9.1, 3.577], [1.655, 2.697, 0.324], [5.905, 4.779, 2.26]], "N": [[7.63, 2.459, 6.321], [9.888, 5.466, 7.436], [3.169, 3.269, 8.048], [10.095, 1.024, 7.169], [10.703, 3.743, 3.137], [4.171, 2.903, 0.283], [5.984, 8.637, 8.269], [2.433, 7.679, 4.343], [0.392, 3.478, 5.97], [1.676, 9.493, 6.452], [9.451, 3.581, 0.547], [6.609, 4.338, 0.051], [1.314, 2.059, 4.107], [2.931, 5.577, 2.172], [0.564, 2.984, 8.538], [6.745, 0.033, 10.602], [2.916, 10.573, 4.249], [6.806, 7.068, 3.069], [2.056, 1.328, 6.438], [8.311, 4.99, 2.583], [5.472, 0.993, 2.065], [7.673, 10.178, 6.297], [9.798, 1.156, 4.715], [7.569, 9.658, 2.293], [8.185, 9.356, 9.2], [8.771, 7.602, 7.369], [0.086, 5.813, 1.28], [4.506, 5.006, 8.972], [4.481, 10.227, 6.543], [1.639, 0.951, 9.147], [9.599, 1.02, 10.102], [5.804, 2.823, 8.602], [6.179, 8.07, 0.307], [9.269, 6.945, 4.621]], "O": [[5.984, 8.449, 5.294], [3.482, 7.597, 6.946], [7.313, 5.106, 5.055], [2.129, 4.818, 10.441], [8.022, 1.469, 1.57], [2.194, 4.95, 4.631], [2.372, 9.317, 2.081], [8.588, 7.381, 1.188], [10.776, 8.497, 1.447], [3.784, 0.238, 10.706], [1.405, 9.758, 10.529], [10.556, 1.419, 1.834], [8.387, 3.35, 8.917], [5.346, 3.935, 6.206], [2.774, 1.411, 1.929], [2.046, 7.325, 0.299], [0.644, 7.091, 6.217], [8.38, 5.772, 9.667], [6.396, 2.96, 3.905], [10.294, 7.302, 9.818], [4.018, 2.194, 4.043], [4.608, 6.193, 4.201], [3.428, 9.369, 8.892], [7.68, 0.96, 8.304], [6.053, 0.447, 4.58], [1.652, 5.326, 7.928], [4.606, 8.654, 3.14]], "Si": [[5.483, 1.612, 3.646], [8.195, 4.233, 10.286], [6.0, 10.069, 5.688], [10.529, 2.012, 3.371], [2.022, 7.942, 6.063], [4.194, 1.394, 0.98], [5.49, 7.585, 3.992], [2.607, 10.46, 9.736], [0.407, 1.665, 5.866], [8.655, 0.946, 6.172], [8.164, 0.177, 9.632], [3.061, 9.043, 3.505], [7.186, 8.114, 1.679], [1.509, 8.712, 0.909], [6.758, 3.627, 5.378], [4.741, 3.751, 7.689], [2.045, 2.095, 7.936], [7.336, 2.499, 8.027], [2.79, 4.754, 8.921], [1.05, 3.843, 4.447], [10.667, 1.396, 8.765], [6.543, 9.201, 9.93], [9.4, 6.584, 8.643], [2.735, 1.303, 3.565], [4.319, 8.871, 7.629], [9.356, 1.887, 0.777], [8.075, 6.035, 3.858], [7.741, 8.945, 7.602], [9.788, 4.627, 1.978], [9.83, 6.775, 6.194], [0.362, 4.348, 7.456], [2.788, 10.604, 6.008], [5.296, 3.623, 10.091], [10.072, 7.206, 0.658], [2.985, 6.11, 3.75], [1.84, 5.846, 0.969], [6.939, 0.204, 1.509]]}}, "run_times": ["melt and quench on the learned potential PET-MAD-S 1.6 (with VASP's single points, to correct its pressure), 6 runs (97 to 102 atoms): 4,481 to 6,659 s each on 4 vCPUs (AMD EPYC, Intel Xeon).", "r²SCAN+rVV10 relaxation in VASP, 6 runs (97 to 102 atoms): 191 to 667 s each on 16 vCPUs (AMD EPYC, Intel Xeon).", "r²SCAN response to a field in VASP, 4 runs (97 to 102 atoms): 494 to 1,414 s each on 16 vCPUs (AMD EPYC, Intel Xeon).", "r²SCAN+rVV10 force constants in VASP, 4 runs (97 to 102 atoms): 446 to 702 s each on 16 vCPUs (AMD EPYC).", "r²SCAN+rVV10 elastic constants in VASP, 6 runs (97 to 102 atoms): 534 to 1,024 s each on 16 vCPUs (AMD EPYC, Intel Xeon).", "HSE06 levels in VASP, 4 runs (97 to 102 atoms): 85 to 218 s each on 16 vCPUs (AMD EPYC, Intel Xeon).", "r²SCAN optical spectrum in VASP, 4 runs (97 to 102 atoms): 436 to 626 s each on 16 vCPUs (AMD EPYC, Intel Xeon)."]}